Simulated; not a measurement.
{"formula": "MgPt2Si2", "space_group": "C2/m", "property": "orbital make-up of the electronic states", "method": {"name": "r²SCAN, with Löwdin's projections of the states", "program": "our DFT code", "known_error": "In our tests on 61 crystals, our DFT code and VASP agreed within 0.05 eV on a centre and 1 point on a share nine times in ten, but another choice of orbitals often changes a share by 10 to 60% of itself, and typically moves a centre by 0.1 eV, or by 0.3 for an early metal's d and 0.7 for a metal's p."}, "notes": ["Our DFT code projects the states on free atoms' orbitals, made orthogonal by Löwdin's method, and our own script averages over energy, so counts and shares are approximate.", "A shell's centre is the mean energy of the middle 80% of its filled states, over all its element's atoms, and its marks are the means around their 10% and 90% points. Its count includes its share of the bonds, so a formally empty shell has one too.", "Energies are from the Fermi level, and states are counted down to −12 eV, or −17 for Si 3p. A shell may have gaps between its marks, so its centre is a mean and needn't be a level. Weight in a distant band can pull a mark far out, and the centre too.", "Densities of states are of both spins, and are converged to about 5%, except beside narrow peaks and in dips. Those at the Fermi level are averaged over about 0.1 eV, so beside a steep edge they take in its tail.", "These states are calculated without spin–orbit coupling, which would split Pt 5d."], "caution": "Some of these results are doubtful; see the notes after them.", "structure": {"cell": {"a": 5.49, "b": 6.85, "c": 4.81, "beta": 114.37}, "sites": [["Mg", "2a", 0, 0, 0], ["Pt", "4h", 0, 0.2088, 0.5], ["Si", "4i", 0.3946, 0, 0.7254]], "relaxed_in": "r²SCAN", "starting_structure": "a calculated one from the Alexandria database"}, "values": {"filled_shells": {"Pt 5d": {"electrons_per_atom": 9.1, "centre_eV": -4.45, "lower_mark_eV": -6.8, "upper_mark_eV": -2.4}, "Si 3p": {"electrons_per_atom": 3.0, "centre_eV": -4.56, "lower_mark_eV": -8.2, "upper_mark_eV": -1.0}}, "states_at_the_fermi_level_per_eV_per_atom": 0.26, "mean_states_per_eV_per_atom_in_ranges_from_the_fermi_level": {"−1.5 to 0 eV": 0.34, "−0.3 to 0 eV": 0.27, "0 to 0.3 eV": 0.24, "0 to 1.5 eV": 0.25}, "shares_at_the_fermi_level_percent": {"Si 3p": 35, "Pt 5d": 25, "the rest": 40}, "states_at_the_fermi_level_per_eV_per_atom_of_its_element": {"Pt 5d": 0.16, "Si 3p": 0.22}}, "ground_state": {"method": "r²SCAN", "program": "our DFT code", "energy_above_hull_meV_per_atom": 43, "magnetic_order": "none"}, "notes_on_the_results": {"notes": ["Within 1.5 eV of the Fermi level the density of states, per eV and atom and averaged over about 0.1 eV, is highest (0.44) at −1.10 eV. Within 1.5 eV of the Fermi level it is lowest (0.23) at +0.20 eV.", "The rest of the states lies in shells that aren't named, such as most elements' outer s, or in no orbital, as between the atoms. At the Fermi level it is so large that the named shells are a poor description. Most metals' empty p shells aren't projected on, so their neighbours' counts and shares take in part of that weight."]}, "run_times": {"this_property": ["Our DFT code, r²SCAN single point with density of states (5 atoms, 648 k-points, 3,840-point k-mesh for the density of states): 15 s on 16 vCPUs (AMD EPYC)."]}}